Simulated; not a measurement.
{"formula": "C18H8S6", "space_group": "P2_1/c", "property": "band gap", "method": {"name": "HSE06, without phonons or spin–orbit coupling, but for the values that name the coupling", "program": "dft", "known_error": ""}, "notes": ["HSE06's band edges were sought on its k-mesh, at points where the ground state's bands lie at or near their edges, and where its own levels pointed to a narrower gap. So a place that symmetry doesn't fix is usually taken from those bands, and is only rough.", "Coordinates of k are in the reciprocal axes of the conventional cell."], "values": {"band_gap_eV": 2.21, "gap_type": "indirect, but nearly direct", "valence_top_at": "near k = (0.39, 0.33, −0.72)", "conduction_bottom_at": "zone-boundary point k = (0.5, 0.5, −0.5)", "least_direct_gap_eV": 2.22, "least_direct_gap_at": "near k = (0.5, 0.45, 0)", "band_gap_with_spin_orbit_eV": 2.21}, "structure": {"cell": {"a": 6.167, "b": 4.706, "c": 27.428, "beta": 97.81}, "sites": [["C", "4e", 0.029, 0.1312, 0.3047], ["C", "4e", 0.0595, 0.5731, 0.8427], ["C", "4e", 0.1024, 0.5772, 0.4104], ["C", "4e", 0.121, 0.1171, 0.9496], ["C", "4e", 0.2112, 0.1538, 0.2816], ["C", "4e", 0.2668, 0.6992, 0.8491], ["C", "4e", 0.2926, 0.6043, 0.3882], ["C", "4e", 0.3269, 0.2387, 0.9582], ["C", "4e", 0.3998, 0.0613, 0.4959], ["H", "4e", -0.0081, 0.1705, 0.971], ["H", "4e", 0.1168, 0.7579, 0.2051], ["H", "4e", 0.2356, 0.2076, 0.7516], ["H", "4e", 0.2789, 0.0097, 0.52], ["S", "4e", 0.1073, 0.2043, 0.6164], ["S", "4e", 0.421, 0.5685, 0.8062], ["S", "4e", 0.4966, 0.112, 0.9168]], "relaxed_in": "r²SCAN+rVV10", "starting_structure": "a measured one from the Crystallography Open Database"}, "ground_state": {"method": "r²SCAN+rVV10", "program": "dft", "energy_above_hull_meV_per_atom": 227, "band_gap_eV": 1.73, "magnetic_order": "none"}, "notes_on_the_results": {"notes": ["At their nearest, the two edges' k-points lie 0.26 Å⁻¹ apart.", "Spin–orbit coupling doesn't change the gap in r²SCAN on this structure, and so is taken not to change HSE06's."]}, "run_times": {"this_property": ["HSE06 single point with band energies (64 atoms, 18 k-points, bands at 9 k-points): 91 s on 32 vCPUs (Intel Xeon).", "r²SCAN single point, 2 runs (64 atoms): 18 s (50 k-points) and 21 s (18 k-points) on 16 vCPUs (Intel Xeon).", "r²SCAN single point with band energies, 3 runs (64 atoms, 18 k-points): from 26 s (bands at 24 k-points) to 62 s (bands at 48 k-points) on 16 vCPUs (Intel Xeon), summing to 2.4 min.", "r²SCAN+SOC single point with band energies (64 atoms, 18 k-points, with a search for the band edges over many further k-points): 67 s on 16 vCPUs (Intel Xeon).", "Together these used 1.9 vCPU-hours.", "Of these, the runs added for a study of the band edges with spin–orbit coupling (methods run: r²SCAN, r²SCAN+SOC) used 67 vCPU-minutes.", "A calculation may also rest on runs that weren't added for it."]}}